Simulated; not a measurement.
{"formula": "GeAsSe", "space_group": "Pnna", "property": "core-level binding energy in X-ray photoemission", "of": {"line": "Ge 3d5/2"}, "method": {"name": "HSE06 without the valence electrons' spin–orbit coupling, with a core electron taken out of one atom in a supercell of 48 atoms, and the valence electrons relaxed (ΔSCF)", "program": "dft", "known_error": "In our tests without moments, this calculation in HSE06 put 15 measured lines of elements past Ti too low by 0.4 to 2.8 eV, so only differences between one element's crystals should be set against measurements."}, "notes": ["The hole leaves the supercell charged. The DFT code adds 0.21 eV for its periodic images, with the electrons' permittivity of 7.2 to 9.5 that it gives in r²SCAN.", "Counted from the valence band's top, an energy tells as much of that top as of the atom's charge, and a spectrum that is counted from the Fermi level would lie higher.", "The sites of Ge are numbered as the structure lists them, and a value without a site is the mean over its atoms.", "The energies are the calculation's own, with no measured line to set their scale. In the supercell, the DFT code's search for a lower state of the electrons was off. Satellites, vibrations and surfaces are left out.", "The remaining notes are on the crystal's structure and ground state.", "The gap in r²SCAN+rVV10 is typically 20 to 30% too narrow, by our tests."], "values": {"binding_energy_from_the_valence_band_top_eV": 28.89, "binding_energy_from_the_valence_band_top_by_site_eV": {"Ge1": 28.91, "Ge2": 28.87}, "counted_from": "the valence band's top"}, "structure": {"cell": {"a": 5.085, "b": 10.188, "c": 11.907}, "sites": [["Ge", "4c", 0.25, 0, 0.2343], ["Ge", "4d", 0.7052, 0.25, 0.25], ["As", "8e", 0.0785, 0.5855, 0.8688], ["Se", "8e", 0.0716, 0.6566, 0.39]], "relaxed_in": "r²SCAN+rVV10", "starting_structure": "a measured one from the Crystallography Open Database"}, "ground_state": {"method": "r²SCAN+rVV10", "program": "dft", "energy_above_hull_meV_per_atom": 0, "magnetic_order": "none"}, "notes_on_the_results": {"notes": ["The same calculation in plain r²SCAN gives a mean of 29.96 eV. Part of that difference is the core's own, and alike in all of the element's crystals."]}, "run_times": {"this_property": ["HSE06 single point (24 atoms, 16 k-points): 48 s on 16 vCPUs (AMD EPYC).", "r²SCAN DFPT permittivity and Born charges with their ground state (24 atoms, 36 k-points, further k-points of its own for the field's response): 82 s on 16 vCPUs (AMD EPYC).", "pydefect, image-charge correction: 2 s on 4 vCPUs (AMD EPYC).", "HSE06 ΔSCF core-level binding energy from a ground state and a spin-polarised core-hole run, 2 runs (48 atoms, 8 k-points): 25 to 49 min each on 32 vCPUs.", "r²SCAN+rVV10 single point (24 atoms, 16 k-points): 18 s on 4 vCPUs (AMD EPYC).", "r²SCAN single point (24 atoms, 16 k-points): 18 s on 4 vCPUs (AMD EPYC).", "r²SCAN ΔSCF core-level binding energy from a ground state and a spin-polarised core-hole run, 2 runs (48 atoms, 8 k-points): 98 s to 1.8 min each on 16 vCPUs (AMD EPYC).", "Together these used 41 vCPU-hours."]}}